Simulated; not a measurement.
{"formula": "Co2Nb9S6", "space_group": "P-62m", "property": "electric field gradients and quadrupole couplings", "method": {"name": "r²SCAN", "program": "dft", "known_error": "In our tests on 74 crystals, none a known magnet or with a U, 83 quadrupole couplings lay typically 10% from the measured ones, but small ones can be far off, and in four salts with nearly degenerate d orbitals Fe's Mössbauer splittings were mostly 1.6 to 3 times too large."}, "notes": ["The gradients are for atoms at rest. Vzz is the tensor's principal value of largest size. A coupling is the size of eQVzz/h, for the isotope's tabulated quadrupole moment Q (Stone, IAEA, INDC(NDS)-0833, 2021). A site's number counts its element's sites in the structure's order.", "The remaining notes are on the crystal's structure and ground state.", "r²SCAN can give a metal moments that are too large, or that the real one lacks, and can choose the wrong order."], "caution": "Some of these results are doubtful; see the notes after them.", "structure": {"cell": {"a": 10.307, "c": 3.368}, "sites": [["Co", "2c", "1/3", "2/3", 0], ["Nb", "3f", 0.4548, 0, 0], ["Nb", "6k", 0.199, 0.7375, 0.5], ["S", "3f", 0.6992, 0, 0], ["S", "3g", 0.2754, 0, 0.5]], "relaxed_in": "r²SCAN", "starting_structure": "a guess, made by putting other elements into another crystal's structure, and relaxing or resizing it with learned potentials"}, "values": {"sites": {"Co": {"Vzz_1e21_V_per_m2": 2.05, "asymmetry": 0.39, "isotope": "59Co", "quadrupole_coupling_size_MHz": 20.8, "highest_NQR_line_MHz": 4.38}, "Nb1": {"Vzz_1e21_V_per_m2": 3.0, "asymmetry": 0.66, "isotope": "93Nb", "quadrupole_coupling_size_MHz": 23.2, "highest_NQR_line_MHz": 3.73}, "Nb2": {"Vzz_1e21_V_per_m2": -4.49, "asymmetry": 0.1, "Vzz_axis": "at right angles to c", "isotope": "93Nb", "quadrupole_coupling_size_MHz": 34.8, "highest_NQR_line_MHz": 5.79}, "S1": {"Vzz_1e21_V_per_m2": -1.5, "asymmetry": 0.53, "isotope": "33S", "quadrupole_coupling_size_MHz": 2.52, "highest_NQR_line_MHz": 1.32}, "S2": {"Vzz_1e21_V_per_m2": 2.03, "asymmetry": 0.06, "isotope": "33S", "quadrupole_coupling_size_MHz": 3.4, "highest_NQR_line_MHz": 1.7}}}, "ground_state": {"method": "r²SCAN", "program": "dft", "energy_above_hull_meV_per_atom": 0, "magnetic_order": "antiferromagnetic"}, "notes_on_the_results": {"notes": ["By Löwdin's projections, Nb1's d orbitals hold 4.30 electrons, and dxy + dx²−y² − (dxz + dyz)/2 − dz² is +0.10, with z along the axis of Vzz; Nb2's d orbitals hold 4.28 electrons, and dxy + dx²−y² − (dxz + dyz)/2 − dz² is −0.07, with z along the axis of Vzz. These counts move charge from anions to cations, so they compare only between sites with like neighbours, and to about 0.03 electron. A positive imbalance makes Vzz more positive, but uneven p orbitals, which aren't counted, often outweigh it.", "At Co, S1 and S2, a coarser mesh of k-points may change the gradient by up to a quarter, or by 0.04 × 10²¹ V/m² where it is small.", "The gradients are those of the magnetic state, whose order, uneven filling of the orbitals or slight distortion can give a site a gradient or an asymmetry that the structure's symmetry forbids. Where it makes a site's atoms differ, the largest is given. Vzz runs from −2.24 to +3.00 at Nb1, from −4.49 to −4.11 at Nb2 and from −1.50 to −1.39 at S1. An NQR line leaves out the hyperfine field of that order, which would split it.", "The remaining notes are on the crystal's structure and ground state.", "In its magnetic order, a distortion shifts atoms by up to 0.02 Å, which is averaged out in the structure that is given."]}, "run_times": {"this_property": ["r²SCAN single point with electric field gradients, 2 runs (34 atoms, spin-polarised): 1.9 min (96 k-points) and 3.0 min (192 k-points) on 16 vCPUs (AMD EPYC).", "r²SCAN single point (34 atoms, 160 k-points, spin-polarised): 2.7 min on 16 vCPUs (AMD EPYC).", "Together these used 2.0 vCPU-hours."]}}